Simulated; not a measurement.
{"formula": "Fr5AgPoO2", "space_group": "P4/mmm", "property": "refractive index and optical absorption", "method": {"name": "r²SCAN+rVV10 by independent particles, moved to HSE06's gap, without excitons, local fields, phonons or spin–orbit coupling", "program": "dft", "known_error": "In our tests on 54 crystals with direct gaps over 1.2 eV, it missed the refractive index measured below the gap by 3% on average, while Abbe numbers were about a quarter too high, and absorption near the edge was often only half the measured."}, "notes": ["The onsets share the error of HSE06's gap. We have no test against measurement on compounds of Po or At, and in our tests on 56 of Tl, Pb or Bi, HSE06 without spin–orbit coupling missed the measured gap by 0.5 eV on average, and was usually too wide.", "The remaining notes are on the crystal's structure and ground state.", "Nearly all the compounds of Fr and Po from which the hull is built are copies of like elements' compounds, so a missing competing phase is likelier than usual.", "r²SCAN+rVV10 puts Cu's and Ag's filled d levels too high, so such a compound's gap is typically 0.6 to 1.1 eV too narrow, and can close."], "caution": "Some of these results are doubtful; see the notes after them.", "values": {"refractive_index_at_long_wavelengths": 2.02, "electronic_permittivity": 4.07, "refractive_index_at_589_nm": 2.17, "refractive_index_at_589_nm_by_polarisation": {"across c": 2.14, "along c": 2.22}, "birefringence_at_long_wavelengths": 0.065, "birefringence_at_589_nm": 0.085, "abbe_number": null, "onset_of_direct_absorption_at_1_per_μm_eV": 2.57, "onset_above_band_gap_eV": 0.97, "onset_of_direct_absorption_at_10_per_μm_eV": 3.1, "direct_absorption_at_589_nm_per_μm": 0.022, "efficiency_of_an_ideal_solar_cell_0.5_μm_thick_by_direct_absorption_percent": 7.4}, "structure": {"cell": {"a": 6.071, "c": 9.973}, "sites": [["Fr", "1a", 0, 0, 0], ["Fr", "4i", 0, 0.5, 0.2727], ["Ag", "1b", 0, 0, 0.5], ["Po", "1c", 0.5, 0.5, 0], ["O", "2g", 0, 0, 0.2985]], "relaxed_in": "r²SCAN+rVV10", "starting_structure": "a guess, made by putting other elements into another crystal's structure, with its cell estimated from like compounds, by learned potentials and a fit to DFT's volumes"}, "ground_state": {"method": "r²SCAN+rVV10", "program": "dft", "energy_above_hull_meV_per_atom": 12, "magnetic_order": "none"}, "notes_on_the_results": {"notes": ["Every transition is moved up by 0.86 eV, which makes the least direct gap 1.63 eV, as in HSE06. The band gap in HSE06 is 1.60 eV, and without phonons nothing is absorbed between the two.", "The transition across r²SCAN+rVV10's least direct gap, at Γ, is forbidden or nearly so: its Kane energy 2|p|²/m is under 0.01 eV. The first transition at that point whose mean Kane energy is 1 eV or more lies 0.94 eV higher.", "Direct absorption that is under 1 per μm, but can still matter in a thick piece, begins at the least direct gap of 1.63 eV.", "Some polarisation reaches 1 per μm at 2.56 eV, and at 2.74 eV all of them do, a spread of 0.17 eV. By axis, it is first reached at 2.56 eV across c and 2.74 eV along c.", "Up to 9 eV, the mean ε₂, smoothed by 0.1 eV, has peaks of 3.1 at 3.3 eV and 4.7 at 5.2 eV.", "Light of 589 nm lies above the direct gap, so the index there is the real part of a complex one, which we haven't tested and which can change fast with the wavelength. The mean index rises by 0.2004 from 656 to 486 nm, for an Abbe number of 5.8, which doesn't count, since the crystal absorbs at or near those wavelengths.", "Sunlight (AM1.5G) offers 25.3 mA/cm² above the band gap of 1.60 eV, of which a film 500 nm thick on a mirror, with no reflection at its front, absorbs 6.3. With only the radiative loss of a perfect absorber with that gap, a film's efficiency would be 7.4%. That is as uncertain as the absorption near the edge.", "The shift exceeds the gap that it corrects, so the strength of the absorption near the edge is uncertain. If p, d or f levels of Po form a band edge, spin–orbit coupling mixes them, which can brighten a weak or forbidden transition, though not one that parity forbids, and can shrink the spread between polarisations.", "Spin–orbit coupling, which is left out, narrows the least direct gap by 0.27 eV, and may move the onsets by as much. The absorption at 589 nm could then be much stronger."]}, "run_times": {"this_property": ["HSE06 single point (9 atoms, 32 k-points): 44 s on 16 vCPUs (Intel Xeon).", "r²SCAN+rVV10 single point with independent-particle optics, 2 runs (9 atoms, 96 k-points): 58 s (1 k-point for the optics, 17 empty bands) and 10 min (62 empty bands, k·p interpolation between the k-points) on 4 vCPUs (Intel Xeon).", "Together these used 57 vCPU-minutes."]}}